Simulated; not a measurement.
{"formula": "Na2Si2S5", "space_group": "Cmcm", "property": "phonon spectrum", "method": {"name": "harmonic phonons by finite displacements in r²SCAN", "program": "The DFT code for the forces and phonopy 4.13 for the interpolation, with our own scripts for the force constants and sums", "known_error": "In our tests of r²SCAN on insulators without moments, the highest optical frequency at Γ, without any longitudinal shift, was typically 1.3% from the measured one (91 crystals) and the entropy at 298 K 1.2% (62), with nine in ten within about 6 and 4%, but one soft polar mode was 30% too low."}, "notes": ["The force constants are from frozen waves at 6 distinct wavevectors, on a superlattice that is at least 17 Å across.", "The LO–TO splitting is from Born charges and ε∞ found by perturbation theory with r²SCAN.", "The sums over the modes are given whether or not the crystal survives to each temperature, and leave out anharmonicity and thermal expansion.", "An instability between the calculated wavevectors could be missed, as could a weak one to a uniform strain.", "The Debye temperature is that of a Debye spectrum with the same mean frequency, and can lie far from the usual one, which rests on the sound waves.", "The dispersion's lines are in the reciprocal axes of the conventional cell, and run from Γ up to the wave that doubles the primitive cell. A point with * is interpolated, which is least sure for the lowest branches, and can make a real mode imaginary. At ζ = 0 the longitudinal modes have their shift for that direction. Only the lowest and the highest modes are listed, and … stands for the rest.", "Wavevectors q are in the reciprocal axes of the conventional cell.", "The remaining notes are on the crystal's structure and ground state.", "The gap in r²SCAN is typically 20 to 30% too narrow, by our tests."], "caution": "Some of these results are doubtful; see the notes after them.", "values": {"has_imaginary_modes": null, "highest_frequency_cm-1": 631, "optical_frequencies_at_gamma_cm-1": [27, 37, 45, 46, 55, 58, 59, 63, 65, 72, 74, 79, 80, 80, 81, 84, 88, 88, 93, 98, 99, 100, 101, 109, 109, 114, 116, 118, 122, 127, 127, 131, 136, 136, 138, 138, 140, 144, 149, 153, 156, 156, 160, 160, 164, 168, 175, 177, 178, 182, 188, 189, 199, 199, 202, 203, 210, 211, 211, 222, 223, 224, 224, 225, 229, 242, 244, 247, 250, 251, 253, 267, 271, 370, 370, 386, 387, 388, 388, 390, 392, 454, 454, 464, 464, 469, 471, 519, 527, 530, 532, 534, 534, 535, 537, 546, 558, 579, 583, 594, 602, 604, 607, 617, 620], "frequencies_at_zone_boundary_cm-1": {"q = (1, 0, 0)": [17, 33, 37, 43, 44, 45, 48, 51, 57, 58, 63, 63, 71, 78, 78, 79, 82, 86, 88, 92, 95, 97, 101, 104, 105, 105, 106, 109, 109, 113, 113, 120, 125, 133, 140, 142, 143, 145, 148, 151, 152, 154, 155, 157, 159, 159, 163, 165, 170, 171, 172, 176, 182, 186, 187, 191, 192, 196, 198, 203, 205, 207, 220, 222, 223, 224, 231, 235, 241, 243, 248, 249, 258, 258, 265, 270, 371, 371, 385, 386, 389, 390, 391, 392, 453, 454, 463, 463, 469, 472, 524, 527, 529, 531, 538, 541, 541, 548, 550, 559, 576, 586, 589, 601, 603, 610, 622, 631], "q = (1/2, 1/2, 0)": [19, 24, 25, 39, 40, 48, 54, 57, 58, 60, 61, 62, 71, 74, 76, 80, 81, 85, 88, 88, 91, 97, 98, 99, 99, 110, 110, 111, 114, 115, 117, 120, 126, 126, 133, 133, 140, 141, 145, 148, 152, 155, 156, 156, 157, 158, 167, 167, 168, 171, 176, 179, 181, 184, 187, 195, 201, 202, 202, 204, 207, 207, 221, 222, 223, 223, 229, 233, 241, 244, 250, 252, 252, 254, 267, 271, 370, 370, 386, 387, 389, 389, 391, 392, 454, 454, 464, 464, 469, 472, 525, 525, 528, 533, 534, 537, 538, 547, 549, 560, 578, 584, 595, 595, 607, 615, 623, 624], "q = (0, 0, 1/2)": [30, 30, 30, 30, 43, 43, 56, 56, 62, 62, 67, 67, 71, 71, 79, 79, 81, 81, 89, 89, 91, 91, 99, 99, 108, 108, 110, 110, 114, 114, 121, 121, 126, 126, 133, 133, 136, 136, 139, 139, 144, 144, 156, 156, 156, 156, 161, 161, 170, 170, 178, 178, 183, 183, 196, 196, 197, 197, 211, 211, 214, 214, 223, 223, 226, 226, 227, 227, 246, 246, 248, 248, 250, 250, 267, 267, 370, 370, 388, 388, 389, 389, 390, 390, 454, 454, 464, 464, 470, 470, 526, 526, 530, 530, 535, 535, 539, 539, 552, 552, 591, 591, 603, 603, 604, 604, 617, 617], "q = (1, 0, 1/2)": [34, 34, 45, 45, 51, 51, 52, 52, 65, 65, 69, 69, 70, 70, 74, 74, 80, 80, 91, 91, 96, 96, 100, 100, 107, 107, 109, 109, 117, 117, 122, 122, 124, 124, 140, 140, 143, 143, 150, 150, 155, 155, 156, 156, 158, 158, 161, 161, 168, 168, 176, 176, 185, 185, 186, 186, 196, 196, 197, 197, 207, 207, 220, 220, 228, 228, 231, 231, 244, 244, 248, 248, 258, 258, 264, 264, 371, 371, 386, 386, 390, 390, 390, 390, 454, 454, 464, 464, 470, 470, 527, 527, 528, 528, 542, 542, 544, 544, 552, 552, 584, 584, 599, 599, 602, 602, 626, 626], "q = (1/2, 1/2, 1/2)": [38, 38, 42, 42, 46, 46, 56, 56, 62, 62, 65, 65, 71, 71, 75, 75, 78, 78, 88, 88, 98, 98, 103, 103, 106, 106, 111, 111, 114, 114, 120, 120, 131, 131, 132, 132, 136, 136, 146, 146, 152, 152, 155, 155, 158, 158, 165, 165, 166, 166, 178, 178, 181, 181, 193, 193, 199, 199, 203, 203, 210, 210, 222, 222, 226, 226, 230, 230, 244, 244, 250, 250, 253, 253, 267, 267, 370, 370, 387, 387, 390, 390, 390, 390, 454, 454, 464, 464, 470, 470, 524, 524, 528, 528, 536, 536, 546, 546, 552, 552, 589, 589, 593, 593, 610, 610, 622, 622]}, "dispersion_cm-1": {"(ζ, 0, 0)": {"ζ = 0": [0, 0, 0, 27, 37, 45, 46, 55, 58, 59, 65, 69, 72, 74, 79, 80, 81, "…", 604, 607, 617, 619, 620], "ζ = 1/2*": [12, 31, 36, 41, 46, 46, 48, 50, 57, 57, 64, 66, 70, 72, 79, "…", 597, 606, 615, 622, 625], "ζ = 1": [17, 33, 37, 43, 44, 45, 49, 51, 57, 58, 63, 63, 71, 77, 78, "…", 601, 603, 610, 622, 631]}, "(0, ζ, 0)": {"ζ = 0": [0, 0, 0, 27, 37, 45, 46, 55, 58, 59, 63, 65, 72, 74, 80, 80, 81, "…", 602, 607, 615, 619, 620], "ζ = 1/2*": [21, 25, 28, 39, 42, 47, 52, 54, 55, 55, 56, 63, 71, 72, 76, 80, "…", 601, 605, 613, 618, 628], "ζ = 1": [17, 33, 37, 43, 44, 45, 49, 51, 57, 58, 63, 63, 71, 77, 78, "…", 601, 603, 610, 622, 631]}, "(0, 0, ζ)": {"ζ = 0": [0, 0, 0, 27, 38, 45, 46, 55, 58, 59, 63, 65, 72, 74, 79, 80, 80, "…", 602, 604, 607, 617, 620], "ζ = 1/4*": [12, 14, 33, 33, 39, 47, 47, 56, 59, 61, 63, 68, 69, 73, 78, "…", 603, 603, 606, 616, 619], "ζ = 1/2": [30, 30, 30, 30, 43, 43, 56, 56, 62, 62, 67, 67, 71, 71, 79, 79, 81, 81, 89, 89, 91, 91, 99, 99, 108, 108, 110, 110, 114, 114, "…", 552, 552, 591, 591, 603, 603, 604, 604, 617, 617]}}, "density_of_states": {"bin_width_cm-1": 40, "percent_of_modes": [3, 12, 13, 14, 11, 9, 7, 0, 0, 7, 0, 6, 0, 9, 3, 4]}, "mean_frequency_cm-1": 250, "mean_frequency_by_element_cm-1": {"Na": 111, "Si": 398, "S": 245}, "debye_temperature_of_the_mean_frequency_K": 479, "widest_gap_cm-1": 99, "branch_groups": [{"branches": 76, "range_cm-1": [0, 271], "kinetic_energy_percent": {"S": 56, "Na": 32, "Si": 12}}, {"branches": 2, "range_cm-1": [370, 371], "kinetic_energy_percent": {"S": 99}}, {"branches": 6, "range_cm-1": [385, 392], "kinetic_energy_percent": {"S": 96}}, {"branches": 2, "range_cm-1": [453, 454], "kinetic_energy_percent": {"S": 52, "Si": 48}}, {"branches": 4, "range_cm-1": [463, 472], "kinetic_energy_percent": {"S": 51, "Si": 49}}, {"branches": 10, "range_cm-1": [519, 562], "kinetic_energy_percent": {"Si": 66, "S": 34}}, {"branches": 8, "range_cm-1": [576, 631], "kinetic_energy_percent": {"Si": 63, "S": 37}}], "zero_point_energy_meV_per_atom": 46.4, "vibrational_free_energy_meV_per_atom": {"50 K": 46, "100 K": 42, "200 K": 25, "298 K": -1, "600 K": -120, "1000 K": -336}, "vibrational_entropy_J_per_K_mol_atoms": {"50 K": 3.9, "100 K": 10.5, "200 K": 21.4, "298 K": 29.4, "600 K": 45.4, "1000 K": 57.8}, "isochoric_heat_capacity_J_per_K_mol_atoms": {"50 K": 6.5, "100 K": 12.6, "200 K": 18.7, "298 K": 21.4, "600 K": 23.9, "1000 K": 24.5}, "isochoric_specific_heat_at_298_K_J_per_g_K": 0.733, "mean_on_site_force_constant_N_per_m": {"Na": 20, "Si": 324, "S": 161}, "rms_displacement_along_one_axis_at_298_K_Å": null, "rms_displacement_along_one_axis_at_0_K_Å": null, "rms_displacement_by_axis_at_298_K_Å": null}, "structure": {"cell": {"a": 12.756, "b": 12.696, "c": 10.43}, "sites": [["Na", "8e", 0.1515, 0, 0], ["Na", "8g", 0.1616, 0.2554, 0.25], ["Si", "8f", 0, 0.2534, 0.5842], ["Si", "8g", 0.1352, 0.5519, 0.25], ["S", "4c", 0, 0.4526, 0.25], ["S", "4c", 0, 0.8453, 0.25], ["S", "8f", 0, 0.1593, 0.0768], ["S", "8g", 0.2331, 0.9599, 0.25], ["S", "16h", 0.1396, 0.3494, 0.5819]], "relaxed_in": "r²SCAN", "starting_structure": "a measured one from the Crystallography Open Database"}, "ground_state": {"method": "r²SCAN", "program": "dft", "energy_above_hull_meV_per_atom": 0, "magnetic_order": "none"}, "notes_on_the_results": {"notes": ["The optical frequencies at Γ are without the shift of the longitudinal modes, which takes none above the highest.", "The zone's boundary is listed only where a wave doubles the cell. The softest mode there has 55% of its kinetic energy on S, 26% on Na and 19% on Si, and moves the atoms mostly along c.", "A mode at Γ or on the zone's boundary is too soft, beside the calculation's noise, to be sure of its frequency or that it's real, so the displacements are unsettled and may be far off, and the sums at 50 to 200 K are less sure than the rest."]}, "run_times": {"this_property": ["r²SCAN single point (36 atoms, 16 k-points): 27 s on 4 vCPUs (AMD EPYC).", "r²SCAN single point, 139 runs: from 8 s (36 atoms, 16 k-points) to 36 s (72 atoms, 8 k-points) on 16 vCPUs (AMD EPYC), summing to 48 min.", "r²SCAN DFPT permittivity and Born charges with their ground state (36 atoms, 16 k-points, further k-points of its own for the field's response): 59 s on 16 vCPUs (AMD EPYC).", "phonopy, phonon spectrum and thermal properties from given force constants (36 atoms): 5 s on 4 vCPUs (AMD EPYC).", "phonopy, phonon density of states from given force constants (36 atoms): 2 s on 4 vCPUs (AMD EPYC).", "phonopy, phonon dispersion from given force constants (36 atoms): 2 s on 4 vCPUs (AMD EPYC).", "Together these used 13 vCPU-hours."]}}